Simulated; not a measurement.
{"formula": "IrPTe", "space_group": "P2_13", "property": "large polarons", "method": {"name": "r²SCAN, by Fröhlich's model and Feynman's solution of it, from the band masses, the Born charges and the vibrations at Γ", "program": "dft", "known_error": "In our tests on six simple semiconductors and halides, the electrons' coupling lay within 20% of the value that follows from measurements in five (listed by Devreese, arXiv:cond-mat/0004497) and was half of it in CuCl (whose measured phonon we took from memory), and holes, edges of d or f bands and compounds of Pb, Bi or Po weren't tested."}, "notes": ["Spin–orbit coupling is left out. Where the edge is made of the p, d or f levels of Ir or Te, it can change a mass severalfold, and the other values change with the mass.", "Masses are in electron masses, at the polar phonons' energy from each band edge, and α is the Fröhlich coupling. The model leaves out short-range forces, which can trap a carrier whatever its α.", "Here k is in the reciprocal vectors of the cell that is given."], "caution": "Some of these results are doubtful; see the notes after them.", "values": {"electron_frohlich_coupling": 0.224, "electron_polaron_binding_meV": 7.5, "electron_polaron_mass_m_e": 0.71, "hole_frohlich_coupling": 0.169, "hole_polaron_binding_meV": 5.7, "hole_polaron_mass_m_e": 0.38, "mean_longitudinal_polar_phonon_meV": 34}, "structure": {"cell": {"a": 6.063}, "sites": [["Ir", "4a", 0.2702, 0.2702, 0.2702], ["P", "4a", 0.8686, 0.8686, 0.8686], ["Te", "4a", 0.6294, 0.6294, 0.6294]], "relaxed_in": "r²SCAN", "starting_structure": "a calculated one from the Alexandria database"}, "ground_state": {"method": "r²SCAN", "program": "dft", "energy_above_hull_meV_per_atom": 7, "magnetic_order": "none"}, "notes_on_the_results": {"notes": ["ε∞ is 16.18 and ε₀ is 20.6, and 1/ε∞ − 1/ε₀, as a mean over directions, is 0.0133. The longitudinal polar modes that screen most lie between 22 and 48 meV.", "Electrons, at Γ: the conductivity mass is 0.68, and α uses ⟨√m⟩² = 0.68. Summed over the polar modes, α is 0.22, and with a mean phonon of 34 meV the length √(ħ/2mω) is 12.9 Å. The polaron is bound by 7.5 meV, and its mass is 0.71.", "Holes, at a point near k = (0.37, 0.37, 0.03): the conductivity mass is 0.37, and α uses ⟨√m⟩² = 0.39. Summed over the polar modes, α is 0.17, and with a mean phonon of 34 meV the length √(ħ/2mω) is 17.1 Å. The polaron is bound by 5.7 meV, and its mass is 0.38.", "With so narrow a calculated gap, ε∞ and a light band's mass can be far off, and the polarons' values with them.", "The remaining notes are on the crystal's structure and ground state.", "Learned potentials relaxed some other structures of this formula and put them higher, and DFT didn't calculate them, so one may still be lower.", "Without spin–orbit coupling, a narrow gap in r²SCAN of a compound of Sb, Te, Hg or Tl can be too wide as well as too narrow."]}, "run_times": {"this_property": ["r²SCAN DFPT Γ-point phonons, permittivity and Born charges with their ground state (12 atoms, 5×5×5 k-mesh, 10×10×10 k-mesh for the field's response in a reduced basis): 6.5 min on 16 vCPUs (Intel Xeon).", "r²SCAN single point with band energies, 2 runs (12 atoms, 54 k-points): 8 s (bands at 1 k-point) and 47 s (bands at 56 k-points) on 4 vCPUs (Intel Xeon).", "r²SCAN single point with band energies (12 atoms, 54 k-points, bands at 393 k-points): 63 s on 16 vCPUs (Intel Xeon).", "Together these used 2.1 vCPU-hours."]}}